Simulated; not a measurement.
{"formula": "La3LuSe6", "space_group": "Pnnm", "property": "relaxed structure and ground state", "method": {"name": "HSEsol", "program": "dft", "in_general": "The crystal is relaxed with density functional theory in a plane-wave PAW code, using HSEsol, a hybrid of PBEsol with a quarter of exact exchange at short range, with spin. DFT starts from a learned potential's guess (PET-MAD or PET-OMat) where that lies near the starting structure, and from the starting structure too where the guess goes far. A few collinear magnetic orders are tried wherever a moment survives, and the relaxation keeps the starting symmetry unless such an order lowers it. All this is at 0 K, for perfectly ordered crystals, without zero-point energy, spin–orbit coupling, a Hubbard U or long-range dispersion forces. Here r²SCAN relaxes each crystal first and searches its magnetic orders. HSEsol then relaxes it again on a coarser k-mesh, and its energy is corrected to the usual mesh by the change that r²SCAN shows between the two. In HSE06, where we tested it, that leaves an error of about 2 meV per atom in an insulator, and up to 20 in a metal. Where both functionals give a crystal no moments and a gap of over 0.15 eV, and r²SCAN shows that the coarser mesh displaces its structure, that is corrected in the same way.", "caveats": ["HSEsol keeps HSE06's screening length, which HSE06's authors chose partly by its agreement with 13 solids' measured band gaps, and this crystal may have been among them."]}, "structure": {"cell": {"a": 14.572, "b": 17.527, "c": 4.141}, "sites": [["La", "4g", 0.2486, 0.1006, 0], ["La", "4g", 0.3192, 0.8489, 0], ["La", "4g", 0.4511, 0.2816, 0], ["Lu", "2a", 0, 0, 0], ["Lu", "2c", 0, 0.5, 0], ["Se", "4g", 0.1046, 0.2452, 0], ["Se", "4g", 0.1251, 0.8894, 0], ["Se", "4g", 0.186, 0.7103, 0], ["Se", "4g", 0.1879, 0.4771, 0], ["Se", "4g", 0.4087, 0.5784, 0], ["Se", "4g", 0.4763, 0.1053, 0]], "relaxed_in": "HSEsol", "starting_structure": "a measured one from the Crystallography Open Database", "before_relaxation": {"space_group": "Pnnm", "cell": {"a": 14.62, "b": 17.574, "c": 4.154}, "sites": [["La", "4g", 0.2483, 0.0998, 0], ["La", "4g", 0.3191, 0.8488, 0], ["La", "4g", 0.4509, 0.2814, 0], ["Lu", "2a", 0, 0, 0], ["Lu", "2c", 0, 0.5, 0], ["Se", "4g", 0.105, 0.2457, 0], ["Se", "4g", 0.1255, 0.8902, 0], ["Se", "4g", 0.1866, 0.7102, 0], ["Se", "4g", 0.1875, 0.4764, 0], ["Se", "4g", 0.4091, 0.5785, 0], ["Se", "4g", 0.4767, 0.1051, 0]]}}, "values": {"volume_Å3_per_atom": 26.44, "density_g_per_cm3": 6.69, "formation_energy_eV_per_atom": -2.271, "band_gap_eV": 0.87, "least_direct_gap_eV": 0.87, "magnetic_order": "none"}, "measured": ["Measured at 193 K: a = 14.620 Å, b = 17.574 Å and c = 4.154 Å (Jin et al., Inorganic Chemistry, 2007; COD 4338937). The relaxed volume is 0.9% smaller. In the measured cell, the relaxed fractional coordinates put every atom within 0.02 Å of its measured place."], "notes_on_the_results": {"notes": ["Relaxed La₃LuSe₆: space group Pnnm, 40 atoms in the primitive cell, 26.44 Å³ per atom, 6.69 g/cm³", "Neighbours: La1 has 8 Se at 2.98 to 3.32 Å [1 more Se at 4.12 Å]. La2 has 7 Se at 2.92 to 3.11 Å. La3 has 8 Se at 3.02 to 3.19 Å. Lu1 and Lu2 have 6 Se at 2.66 to 2.82 Å [LuSe₆ octahedron, angles 84 to 96°]. Se1 and Se3 have 5 La at 2.97 to 3.29 Å. Se2 has 1 Lu at 2.66 Å and 3 La (1 at 2.92 and 2 at 3.02 Å). Se4 has 1 Lu at 2.77 Å and 4 La (2 at 3.06 and 2 at 3.14 Å). Se5 and Se6 have 2 Lu at 2.79 to 2.82 Å and 3 La at 3.09 to 3.32 Å.", "Formation energy: −2.271 eV per atom, from double hcp La (space group P6_3/mmc), hcp Lu (space group P6_3/mmc, ferromagnetic in the lowest state that our search found in HSEsol, unlike the real metal) and trigonal Se (space group P3_121).", "Magnetism: no moments.", "r²SCAN had relaxed the crystal to 27.43 Å³ per atom.", "Band gap (HSEsol): 0.87 eV, direct, at Γ. On this structure r²SCAN's gap is 0.65 eV, and direct."]}, "run_times": {"this_calculation": ["The learned potential PET-MAD, first guess at the structure, which DFT may not use (40 atoms): 10 s on 4 vCPUs (AMD EPYC).", "r²SCAN single point, 4 runs (40 atoms): from 20 s (8 k-points, spin-polarised) to 32 s (48 k-points) on 16 vCPUs (AMD EPYC), summing to 1.8 min.", "r²SCAN single point (40 atoms, 10 k-points): 39 s on 4 vCPUs (AMD EPYC).", "r²SCAN relaxation (40 atoms, 16 k-points, 6 steps): 37 s on 16 vCPUs (AMD EPYC).", "HSEsol relaxation (40 atoms, 10 k-points, 6 steps): 56 min on 32 vCPUs (Intel Xeon).", "r²SCAN single point with band energies, 2 runs (40 atoms, 24 k-points): 29 s (bands at 5 k-points) and 1.7 min (bands at 68 k-points) on 16 vCPUs (AMD EPYC).", "HSEsol single point (40 atoms, 6 k-points): 5.5 min on 32 vCPUs (AMD EPYC).", "Together these used 34 vCPU-hours."]}}